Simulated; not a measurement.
{"formula": "YPd2Si", "space_group": "Pnma", "property": "electric field gradients and quadrupole couplings", "method": {"name": "r²SCAN", "program": "our DFT code", "known_error": "In our tests on 74 crystals, 83 quadrupole couplings of various elements lay typically 10% from the measured ones, and within 25% four times in five, though small ones can be far off."}, "notes": ["The gradients are for atoms at rest. Vzz is the tensor's principal value of largest size. A coupling is the size of eQVzz/h, for the isotope's tabulated quadrupole moment Q (Stone, IAEA, INDC(NDS)-0833, 2021).", "The gradient at Pd is what is left of large parts that cancel. In our repeats of gradients over 0.3 × 10²¹ V/m² that passed our other checks, our DFT code's and VASP's sizes differed by over a quarter at 3 of 36 sites of Pd and 12 of 55 of Pt."], "caution": "Some of these results are doubtful; see the notes after them.", "values": {"sites": {"Y": {"Vzz_1e21_V_per_m2": 4.39, "asymmetry": 0.68}, "Pd": {"Vzz_1e21_V_per_m2": -6.33, "asymmetry": 0.64, "Vzz_axis": "towards a neighbouring Si", "isotope": "105Pd", "quadrupole_coupling_size_MHz": 101, "highest_NQR_line_MHz": 28.4}, "Si": {"Vzz_1e21_V_per_m2": 1.85, "asymmetry": 0.78}}}, "structure": {"cell": {"a": 7.332, "b": 6.932, "c": 5.516}, "sites": [["Y", "4c", 0.0291, 0.25, 0.1425], ["Pd", "8d", 0.1768, 0.0521, 0.5939], ["Si", "4c", 0.377, 0.25, 0.857]], "relaxed_in": "r²SCAN", "starting_structure": "a calculated one from the Materials Project"}, "ground_state": {"method": "r²SCAN", "program": "our DFT code", "energy_above_hull_meV_per_atom": 0, "magnetic_order": "none"}, "notes_on_the_results": {"notes": ["By Löwdin's projections, Pd's d orbitals hold 9.29 electrons, and dxy + dx²−y² − (dxz + dyz)/2 − dz² is +0.10, with z along the axis of Vzz. These counts move charge from anions to cations, so they compare only between sites with like neighbours, and to about 0.03 electron. A positive imbalance makes Vzz more positive, but uneven p orbitals, which aren't counted, often outweigh it.", "At Y and Si, a coarser mesh of k-points may change the gradient by up to a quarter, or by 0.04 × 10²¹ V/m² where it is small."]}, "run_times": {"this_property": ["Our DFT code, r²SCAN single point with electric field gradients, 2 runs (16 atoms): 9 s (336 k-points) and 18 s (672 k-points) on 16 vCPUs (AMD EPYC).", "Our DFT code, r²SCAN single point (16 atoms, 336 k-points): 19 s on 16 vCPUs (AMD EPYC).", "Together these used 12 vCPU-minutes."]}}